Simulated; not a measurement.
{"formula": "HfS2", "space_group": "P-3m1", "property": "point defect", "of": {"defect": "interstitial H"}, "method": {"name": "HSE06 supercell at one k-point, with the atoms relaxed from where r²SCAN+rVV10 left them after a search in PBEsol, and corrected for its size, with r²SCAN+rVV10's changes of energy in a larger supercell of 108 atoms", "program": "VASP 6.6.1, with our DFT code for the band gap and the permittivities, and pydefect 0.10.1 for the correction", "known_error": "Hydrogen's levels were 0.09 eV from measured ones on average in eight semiconductors; those tests had no larger supercell and no relaxation in the hybrid."}, "notes": ["Charges from +1 to −1 were calculated, in a supercell of 54 atoms whose images lie 10.9 Å apart. There, at one mean-value k-point, away from Γ, VASP relaxed 13 defect structures with PBEsol, and then, with r²SCAN+rVV10, the best at each charge that the defect held. A relaxation stops, often at its first step in the second functional, once it is predicted to gain under 4 meV more in the first or 8 meV in the second, and that gain is counted. One that runs out of steps may have up to 50 meV left. The size correction (after Kumagai and Oba) uses a static permittivity of 5 to 36 by axis.", "Only the nearest neighbours are listed, so longer bonds may be left out.", "The remaining notes are on the crystal's structure and ground state.", "The gap in r²SCAN+rVV10 is typically 20 to 30% too narrow, by our tests."], "caution": "The crystal's structure or ground state is in some doubt; see the notes after the results.", "structure": {"cell": {"a": 3.63, "c": 5.88}, "sites": [["Hf", "1a", 0, 0, 0], ["S", "2d", "1/3", "2/3", 0.2445]], "relaxed_in": "r²SCAN+rVV10", "starting_structure": "a calculated one from the Materials Project"}, "values": {"host_band_gap_eV": 1.88, "stable_charges": [1, -1], "transition_levels": [{"charges": "+1/-1", "above_valence_band_eV": 1.67, "below_conduction_band_eV": 0.21}]}, "ground_state": {"method": "r²SCAN+rVV10", "program": "our DFT code", "energy_above_hull_meV_per_atom": 0, "magnetic_order": "none"}, "notes_on_the_results": {"notes": ["VASP then relaxed the perfect cell and three of the defect's structures in HSE06, on the same lattice but without dispersion forces. The perfect cell's atoms moved by up to 0.01 Å, which gained 0.01 eV, and the defect's structures were given the same moves beforehand. The valence-band top is the perfect cell's highest level, moved by r²SCAN's step from its k-point to the true top. The gap of 1.88 eV is HSE06's by our DFT code on r²SCAN's structure, plus the 0.02 eV by which relaxing widened it at the cell's k-point. These values leave out spin–orbit coupling, which hardly changes the ground state's gap.", "With r²SCAN+rVV10, VASP also relaxed the states that are stable or nearly so in a larger supercell, of 108 atoms whose images lie 13.9 Å apart, and corrected them likewise. That changed their energies by +0.03 eV at +1, +0.01 eV at 0 and −0.11 eV at −1. HSE06 wasn't run in that cell, and its energies at those charges are given the same changes.", "As the Fermi level rises through the gap, the defect's charge goes from +1 to −1. (+1/−1) lies 1.67 eV above the valence-band top and 0.21 eV below the conduction-band bottom. It takes more than one electron at once (negative U), and there the charge 0 lies 0.18 eV higher by a hydrogen-like estimate.", "Counting from the valence-band top, the study from r²SCAN+rVV10's energies, in HSE06's gap of 1.86 eV on r²SCAN's structure, has (+1/−1) at 1.60 eV.", "At a charge of +1, it has 1 S at 1.36 Å. At a charge of −1, it has 3 Hf at 2.03 Å and 4 S at 2.36 to 2.39 Å.", "The defect's own relaxation in HSE06 gained 0.01 eV at +1, 0.01 eV at 0 and 0.01 eV at −1.", "From H₂ gas at 1000 K and 1 bar, whatever else that would form, H⁺ costs 0.00 eV with the Fermi level at the valence-band top.", "The remaining notes are on the crystal's structure and ground state.", "Only estimates put some other structures of this formula higher, so one may still be lower. They rest on stored DFT results in our DFT code's r²SCAN, shifted by a fit to the scale of our DFT code's r²SCAN+rVV10. Only the shift depends on structures that a learned potential relaxed."]}, "run_times": {"this_property": ["Our DFT code, r²SCAN single point, 2 runs (3 atoms): 3 s (196 k-points) and 5 s (700 k-points) on 4 vCPUs (AMD EPYC).", "Our DFT code, r²SCAN single point with band energies, 3 runs (3 atoms): from 4 s (320 k-points, bands at 4 k-points) to 6 s (196 k-points, bands at 119 k-points) on 4 vCPUs (AMD EPYC), summing to 15 s.", "Our DFT code, HSE06 single point with band energies (3 atoms, 288 k-points, bands at 4 k-points): 27 s on 16 vCPUs (AMD EPYC).", "Our DFT code, r²SCAN DFPT Γ-point phonons, permittivity and Born charges with their ground state (3 atoms, 288 k-points, 288-point k-mesh for the density and further k-points of its own for the field's response): 22 s on 4 vCPUs (AMD EPYC).", "pydefect, finite-size charge corrections, 18 runs: 2 to 3 s each on 4 vCPUs, summing to 50 s.", "Its runs, timed or not, include those on the perfect crystal, and the semilocal search for the defect's structures."]}}